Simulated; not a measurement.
{"formula": "VCrPt3", "space_group": "C2/c", "property": "plasma frequency and Fermi velocity", "method": {"name": "r²SCAN", "program": "The DFT code and BoltzTraP2 26.3.1", "known_error": "In our tests on 28 metals, its plasma frequencies missed the measured ones by 13% in the median and were mostly too high, most of all in the magnets Fe and FeSn, at 1.7 and 2.6 times the measured."}, "notes": ["BoltzTraP2 interpolated the bands from 8102 irreducible k-points. The sums over the Fermi surface are at 300 K, without spin–orbit coupling, averaged over magnetic domains. The plasma frequency is Drude's, unscreened. All electrons are taken to have one mean free path λ, which isn't calculated. Correlations that make electrons heavier are left out.", "These are the figures of the magnetic order that is given, and can change much with that order.", "The remaining notes are on the crystal's structure and ground state.", "r²SCAN puts the magnetic metals Cr, Fe and Co too low in energy beside many of their compounds, so one that has been made can seem unstable, most of all where that element is among its competing phases.", "r²SCAN can give a metal moments that are too large, or that the real one lacks, and can choose the wrong order."], "caution": "The crystal's structure or ground state is in some doubt; see the notes after the results.", "structure": {"cell": {"a": 4.708, "b": 13.919, "c": 4.698, "beta": 108.73}, "sites": [["V", "4e", 0, 0.1454, 0.25], ["Cr", "4e", 0, 0.3518, 0.25], ["Pt", "4e", 0, 0.5549, 0.25], ["Pt", "4e", 0, 0.7494, 0.25], ["Pt", "4e", 0, 0.9455, 0.25]], "relaxed_in": "r²SCAN", "starting_structure": "a calculated one from the Alexandria database"}, "values": {"plasma_frequency_eV": 2.46, "rms_fermi_velocity_1e5_m_per_s": 2.24, "resistivity_times_mean_free_path_1e-16_ohm_m2": 21.0, "lowest_plasma_frequency_eV": 2.06, "highest_plasma_frequency_eV": 3.09, "resistivity_times_mean_free_path_along_best_axis_1e-16_ohm_m2": 16.2, "resistivity_times_mean_free_path_along_worst_axis_1e-16_ohm_m2": 25.3}, "ground_state": {"method": "r²SCAN", "program": "dft", "energy_above_hull_meV_per_atom": 60, "magnetic_order": "antiferromagnetic"}, "notes_on_the_results": {"notes": ["The plasma frequency is 3.09 eV along [101], 2.09 along [10−1] and 2.06 along b, with a root mean square of 2.46. On their own k-mesh, these sums have 0.67 states per eV and atom at the Fermi level.", "The resistivity times λ is 16.2 × 10⁻¹⁶ Ω m² along [101], 24.0 along [10−1] and 25.3 along b, with a harmonic mean of 21.0.", "The remaining notes are on the crystal's structure and ground state.", "In its magnetic order, a distortion shifts atoms by up to 0.01 Å, which is averaged out in the structure that is given."]}, "run_times": {"this_property": ["r²SCAN single point with band energies, 43 runs (20 atoms, 315 k-points, spin-polarised): from 81 s (bands at 190 k-points) to 8.9 min (bands at 338 k-points) on 16 vCPUs, summing to 2.8 h.", "BoltzTraP2, band interpolation and Boltzmann transport, 4 runs (20 atoms): from 4 s (22 bands, 141 irreducible k-points) to 65 s (24 bands, 2,926 irreducible k-points) on 4 vCPUs (AMD EPYC), summing to 82 s.", "BoltzTraP2, band interpolation and Boltzmann transport (20 atoms, 24 bands, 8,102 irreducible k-points): 3.0 min on 32 vCPUs (AMD EPYC).", "Together these used 47 vCPU-hours."]}}